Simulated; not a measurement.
{"formula": "Ba5Pd3", "space_group": "C2/m", "property": "relaxed structure and formation energy", "method": {"name": "r²SCAN", "program": "dft", "known_error": "On alloys and other crystals with few anions or none in our tests, it missed measured formation enthalpies by 0.05 eV per atom and volumes by 1.5% on average. Its competing phases and elements may have used any of our builds. Put on one zero, their energies agreed within 0.13 meV per atom in nine of ten, but about one magnetic run in fifty ended in another state."}, "notes": ["A learned potential took the relaxation's first steps, and DFT finished it. No distortion of lower symmetry was looked for, except any that an order of spins or orbitals brings, so the crystal may be unstable against one.", "The hull is built from a list of measured and predicted phases of these elements, in the same method. Most of those were relaxed by a learned potential and then loosely by DFT, which in a few left the potential's cell as it was.", "In our tests the cohesive energies of 22 transition metals missed by 0.4 eV per atom on average, and a compound carries its elements' errors in proportion.", "The states at the Fermi level are averaged over about 0.1 eV.", "A label such as Ba1 counts that element's sites, in the structure's order.", "The formation energy is relative to bcc Ba and fcc Pd (ferromagnetic in r²SCAN, unlike the real metal; the moments lower that metal by about 10 meV per Pd atom).", "Our list of phases has no other structure of this formula, so none was compared."], "structure": {"cell": {"a": 7.629, "b": 18.372, "c": 8.61, "beta": 102.37}, "sites": [["Ba", "4i", 0.2428, 0, 0.464], ["Ba", "8j", 0.1941, 0.3042, 0.7031], ["Ba", "8j", 0.2366, 0.109, 0.8785], ["Pd", "4g", 0, 0.2493, 0], ["Pd", "4h", 0, 0.1516, 0.5], ["Pd", "4i", 0.4593, 0, 0.1912]], "relaxed_in": "r²SCAN", "before_relaxation": {"source": "a calculated one from the Alexandria database", "space_group": "C2/m", "cell": {"a": 7.649, "b": 18.535, "c": 8.752, "beta": 102.88}, "sites": [["Ba", "4i", 0.2411, 0, 0.4654], ["Ba", "8j", 0.1889, 0.305, 0.7027], ["Ba", "8j", 0.233, 0.1089, 0.877], ["Pd", "4g", 0, 0.2496, 0], ["Pd", "4h", 0, 0.1518, 0.5], ["Pd", "4i", 0.4539, 0, 0.1899]]}}, "values": {"formation_energy_eV_per_atom": -0.438, "energy_above_hull_meV_per_atom": 48, "cohesive_energy_eV_per_atom": 3.25, "band_gap_eV": 0.0, "states_at_fermi_level_per_eV_per_atom": 0.62, "unenhanced_sommerfeld_coefficient_mJ_per_K2_per_mol_of_atoms": 1.47, "density_g_per_cm3": 5.67, "volume_Å3_per_atom": 36.84, "magnetic_order": "none", "dimensions_of_bonding": 3, "is_polar": false, "nearest_neighbours_Å": {"Ba–Pd": 3.15}, "neighbours": {"Ba1": "4 Pd (1 at 3.15, 1 at 3.33 and 2 at 3.40 Å) and 6 Ba at 3.84 to 4.10 Å", "Ba2": "5 Pd (4 at 3.22 to 3.46 and 1 at 3.95 Å) and 4 Ba at 3.87 to 4.07 Å", "Ba3": "5 Pd at 3.22 to 3.49 Å and 5 Ba at 3.87 to 4.11 Å", "Pd1": "8 Ba at 3.22 to 3.44 Å", "Pd2": "8 Ba (2 at 3.30, 2 at 3.40 and 4 at 3.46 Å)", "Pd3": "8 Ba (6 at 3.15 to 3.49 and 2 at 3.95 Å) and 1 Pd at 3.48 Å"}, "lowest_mixture_of_other_formulas": [{"formula": "Ba2Pd", "space_group": "R3m", "share_of_atoms": 0.75, "formation_energy_eV_per_atom": -0.452, "structure_is_from": "OQMD"}, {"formula": "BaPd", "space_group": "P6_3/mmc", "share_of_atoms": 0.25, "formation_energy_eV_per_atom": -0.589, "structure_is_from": "the Materials Project"}], "energy_above_that_mixture_meV_per_atom": 48}, "notes_on_the_results": {"notes": ["No lower state came from starting with parallel spins."]}, "run_times": {"relaxation_and_ground_state": ["The learned potential PET-MAD, first guess at the structure, which DFT may not use (16 atoms): 19 s on 4 vCPUs (Intel Xeon).", "r²SCAN single point (16 atoms, 20 k-points, spin-polarised): 25 s on 4 vCPUs (AMD EPYC).", "r²SCAN single point, 3 runs (16 atoms, 60 k-points, light settings): from 10 s to 37 s (spin-polarised) on 16 vCPUs (AMD EPYC), summing to 67 s.", "r²SCAN relaxation, 2 runs (16 atoms): 24 s (160 k-points, 2 steps) and 39 s (81 k-points, 7 steps) on 16 vCPUs (AMD EPYC).", "r²SCAN single point with band energies (16 atoms, 90 k-points, bands at 146 k-points): 37 s on 16 vCPUs (AMD EPYC).", "Together these used 47 vCPU-minutes."]}}